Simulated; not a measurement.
{"formula": "Tl2WBr8", "space_group": "C2/m", "property": "refractive index and optical absorption", "method": {"name": "r²SCAN+rVV10 by independent particles, moved to HSE06's gap, without excitons, local fields, phonons or spin–orbit coupling", "program": "dft"}, "notes": ["Coordinates of k are in the reciprocal axes of the conventional cell."], "caution": "Some of these results are doubtful; see the notes after them.", "structure": {"cell": {"a": 12.248, "b": 9.994, "c": 6.318, "beta": 98.71}, "sites": [["Tl", "4i", 0.3681, 0, 0.2011], ["W", "2a", 0, 0, 0], ["Br", "4i", 0.1156, 0, 0.352], ["Br", "4i", 0.3875, 0, 0.7125], ["Br", "8j", 0.1209, 0.172, 0.8775]], "relaxed_in": "r²SCAN+rVV10", "starting_structure": "a calculated one from the Alexandria database"}, "values": {"refractive_index_at_589_nm": null, "onset_of_direct_absorption_at_1_per_μm_eV": null}, "ground_state": {"method": "r²SCAN+rVV10", "program": "dft", "energy_above_hull_meV_per_atom": 87, "magnetic_order": "none"}, "notes_on_the_results": {"notes": ["The unshifted direct gap is under 0.15 eV. The dipoles grow as one over that gap, and a shift doesn't shrink them, so the absorption near the edge can be far too high. So none of the figures in these notes is given as a value.", "Optical spectrum by independent particles, in the DFT code with r²SCAN+rVV10, without excitons, local fields, phonons or spin–orbit coupling. Every transition is moved up by 0.27 eV, which makes the least direct gap 0.34 eV, as in HSE06. The band gap in HSE06 is 0.30 eV, and without phonons nothing is absorbed between the two.", "The transition across r²SCAN+rVV10's least direct gap, at the zone-boundary point k = (0.5, 0.5, −0.5), is weak: its Kane energy 2|p|²/m is 0.02 eV, as a mean over polarisations. The first one at that point whose mean Kane energy is 1 eV or more lies 2.08 eV higher.", "Averaged over polarisations, absorption reaches 1 per μm (10⁴ cm⁻¹) at 0.36 eV, which is 0.06 eV above the band gap of 0.30 eV, and 10 per μm at 0.95 eV. At 589 nm (2.10 eV) it is 26 per μm.", "The polarisations' onsets lie close together: their spread, from where one reaches 1 per μm to where all do, is 0.05 eV.", "Up to 7 eV, the mean ε₂, smoothed by 0.1 eV, has 5 peaks, of which the lowest in energy and the most prominent are 7.4 at 0.6 eV, 9.4 at 1.1 eV, 5.7 at 1.7 eV and 4.9 at 6.1 eV.", "With the ions held, the mean permittivity is 12.19 in the static limit, for a long-wave index of 3.49 and a birefringence of 1.166. At 589 nm the mean refractive index is 2.12 (1.47 nearly perpendicular to the bc plane, 2.27 along b and 2.75 at 3° from c), with a birefringence of 1.280. That photon's energy lies above the direct gap, so the index there is the real part of a complex one, and can change fast with the wavelength. The mean index doesn't rise from 656 nm to 486, where it is 2.21 and 2.01, so it has no Abbe number.", "Sunlight (AM1.5G) offers 69.0 mA/cm² above the band gap of 0.30 eV, of which a film 500 nm thick on a mirror, with no reflection at its front, absorbs 67.6. With only the radiative loss of a perfect absorber with that gap, the film's efficiency would be 4.9%.", "The shift exceeds the gap that it corrects, so the strength of the absorption near the edge is uncertain. With Tl, spin–orbit coupling could lower the edge by anything from almost nothing to about 1.2 eV, and no value from this spectrum is corrected for that. If p, d or f levels of Tl and W form a band edge, spin–orbit coupling mixes them, which can brighten a weak or forbidden transition, though not one that parity forbids.", "The remaining notes are on the crystal's structure and ground state.", "The crystal's strongest bonds, judged by their lengths, formed chains before its relaxation, and now form a three-dimensional network.", "In r²SCAN+rVV10, a gap as narrow as this crystal's is often half the real one, or less.", "Spin–orbit coupling takes the ground state's density of states at the Fermi level from 0.00 to 0.25 per eV per atom."], "on_the_method": {"known_error": "Our tests don't cover a spectrum that fails its checks."}}, "run_times": {"this_property": ["HSE06 single point with band energies, 2 runs (11 atoms, 50 k-points, bands at 8 k-points): 24 s each on 32 vCPUs (Intel Xeon).", "HSE06 single point (11 atoms, 50 k-points): 19 s on 32 vCPUs (Intel Xeon).", "r²SCAN+rVV10 single point with independent-particle optics (11 atoms, 180 k-points, 45-point k-mesh for the optics, 119 bands, k·p interpolation between the k-points): 35 s on 16 vCPUs (Intel Xeon).", "r²SCAN+rVV10 single point with independent-particle optics (11 atoms, 180 k-points, 1 k-point for the optics, 21 empty bands): 29 s on 16 vCPUs (Intel Xeon).", "Together these used 53 vCPU-minutes."]}}